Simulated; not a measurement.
{"step": "ZrCl4* + SiCl3* → ZrCl3* + SiCl4*", "face": "ZrSi₂(021)", "about": "Part of a network of reactions for the thermal atomic layer deposition of ZrSi2 on itself. The slab was cut from the crystal at rev-vdW-DF2's lattice (a = 3.698, b = 14.789, c = 3.674 Å), and is 8.9 Å thick, with its lowest 56% of atoms held and Si outermost. In rev-vdW-DF2 it had the lowest surface energy, by only 2.8%, of 36 endings of 9 low-index faces that aren't polar, each in its smallest cell, at chemical potentials midway between those of the film's equilibria with its two neighbouring solids. In rev-vdW-DF2's tests of this slab with Cl, CO and an adatom, a finer k-mesh than the energies' moved an energy of adsorption by up to 0.02 eV (1.3%), a wider cell (where the site was the same) by 0.03 eV (2.3%), and more held layers by 0.10 eV (7.1%), where the percentages are of those energies' mean size. By rev-vdW-DF2's static energies this ending would take up more Si even at the film's Si-poor limit, so a lone fragment here binds to a face that would probably be partly covered.", "method": "Plane-wave PAW DFT in our DFT code. rev-vdW-DF2 made the structures and vibrations, from starts that learned potentials proposed, and r²SCAN+rVV10, optB88-vdW and RPBE are single points on those structures. optB88-vdW is close kin to rev-vdW-DF2, so their agreement shows little, and RPBE has no dispersion, so it binds large fragments too weakly. A star marks what is adsorbed. Each fragment is alone in its cell on a clean face, where a film that grows is crowded and rough. Energies are electronic, with no zero-point energy unless they say so. The slab is Zr18Si36, with its lowest 30 atoms held, in a cell of 0.92 nm² by 27.5 Å, with a dipole correction. Its k-mesh is 2×2 shifted for structures and 3×3 for energies, which are extrapolated from a Gaussian smearing of 0.2 eV. Each energy had a search for lower electronic states. rev-vdW-DF2's also tested for a magnet, and the other methods have spin only where it found one. Wavenumbers are with the slab held still, so by the reduced mass the stretch of a bond to one of its atoms is too low, by up to about half where that atom is much the lighter. Reactants and products are each at their lowest found, and apart, from runs that aren't among those timed here. For a metal complex that any cycle doses, a whole silane, H2, O2, O3 and N2O, that is only among the forms in which it lands from the gas. Atoms count as bonded within 1.22 times the sum of their covalent radii plus 0.1 Å, and hollows of different stacking aren't told apart.", "search": "The learned potential PET-MAD began 18 scans and 40 guesses with the bonds half made, and refined the lowest, which it also tried at 24 other places. Another learned potential climbed from 32 copies of the lowest tops. DFT tried 4 of the lowest paths, and a lower one may exist. Moves between sites and conformers are taken to be faster than the step. One calculator jumped between all these structures, which is the likely cause of any warning on its trajectory's energy.", "known_errors": ["Against 15 barriers of small molecules on Ru, Rh, Ir and NiAl, derived from measurements (three are those of functionals that match molecular beams, one of them RPBE), the mean absolute error was 0.41 eV (46% of the mean size) in rev-vdW-DF2, 0.50 (55%) in r²SCAN+rVV10, 0.35 (39%) in optB88-vdW and 0.16 (18%) in RPBE. On average rev-vdW-DF2 put the 7 from the gas 0.56 eV (77%) too low, the 5 splittings on the surface 0.29 eV (31%) too low and the 3 recombinations 0.28 eV (22%) too high. In rev-vdW-DF2, 29 differences between them of over 0.2 eV (0.87 on average) were 58% off, and 86% had the right sign. So rev-vdW-DF2 missed our pass mark (0.2 eV and 25%, with differences under 50% off and 85% right in sign). RPBE met it. Trends between faces are barely tested. No measured case had a halogen, a precursor or a large ligand, or was on Mo or a silicide.", "In all 26 whole reactions that were checked against tabulated enthalpies (of metal halides, carbonyls and RuO₄), all four methods put the way from the gaseous precursor to the film too far uphill, by a mean 1.6 to 1.9 eV a molecule (47% to 57% of the mean size). Their spread doesn't show this error, and how it's shared among the steps is unknown.", "A random 162 steps were searched again on PET-MAD alone, about three times as hard and from another seed. In rev-vdW-DF2 its top was over 0.1 eV lower (about 14% of a typical barrier) in 24, and that much higher in 11. Only 10 of the lower ones were converged saddles that lead to the products, and those were at most 0.5 eV lower.", "As a test of the program alone, VASP made r²SCAN+rVV10 single points on the same structures for 1099 steps of smaller fragments without spin. Its barriers differed from our DFT code's by a mean 0.004 eV (0.6% of their mean size), and by at most 0.03."], "outcome": "The top is a saddle that was converged on DFT's forces, with a negative curvature along its mode. DFT relaxations from its two sides gave the structures before and after it. Those could stop at 0.05 eV/Å, so either may be a shelf and no true minimum.", "top_above_the_reactants_eV": {"rev-vdW-DF2": 1.58, "r²SCAN+rVV10": 1.61, "optB88-vdW": 1.51, "RPBE": 1.72, "range": "0.21 eV, 13% of their mean size (0.10 eV without RPBE)"}, "reaction_energy_eV": {"rev-vdW-DF2": 1.02, "r²SCAN+rVV10": 0.97, "optB88-vdW": 0.98, "RPBE": 0.33, "range": "0.69 eV, 84% of their mean size (0.05 eV without RPBE)", "signs": "agree"}, "rates": {"about": "By transition-state theory, at kT/h over the highest in free energy of the top and the two sides, with no tunnelling, diffusion or count of equivalent paths. Where two fragments meet, a constant is per site, and is to be multiplied by both coverages. The adsorbate's atoms vibrate harmonically on a rigid slab, with imaginary modes and those under 50 cm⁻¹ raised to that, which understates the entropy of what is loosely bound.", "°C": [200, 300, 400], "forward": {"rev-vdW-DF2_zero_point_change_to_the_top_eV": -0.01, "rev-vdW-DF2_prefactor_over_the_top_at_300_°C_per_s": "4.3e+12", "log10_rate_constant_per_s": {"rev-vdW-DF2": [-4.1, -1.1, 0.9], "r²SCAN+rVV10": [-4.4, -1.4, 0.7], "optB88-vdW": [-3.4, -0.5, 1.4], "RPBE": [-5.6, -2.4, -0.2], "range": [2.2, 1.9, 1.6], "range_without_RPBE": [1.0, 0.9, 0.7]}}, "backward": {"rev-vdW-DF2_zero_point_change_to_the_top_eV": -0.02, "rev-vdW-DF2_prefactor_over_the_top_at_300_°C_per_s": "6.6e+11", "log10_rate_constant_per_s": {"rev-vdW-DF2": [6.0, 7.1, 7.8], "r²SCAN+rVV10": [5.2, 6.4, 7.2], "optB88-vdW": [6.4, 7.3, 8.0], "RPBE": [-2.9, -0.3, 1.5], "range": [9.3, 7.6, 6.5], "range_without_RPBE": [1.2, 0.9, 0.8]}}}, "in_rev-vdW-DF2": {"apart": {"ZrCl4*": "Zr to 3 Si and 3 Zr; Cl to 1 Zr (×3)", "SiCl3*": "Si to 1 Si; Cl to 1 Zr", "ZrCl3*": "Zr to 3 Si and 3 Zr; Cl to 1 Zr (×2)", "SiCl4*": "no bond to the slab"}, "along_the_path": {"before": {"eV_against_the_top_on_the_structures_mesh": -0.62, "parting_Zr1–Cl2_Å": 2.5, "forming_Cl2–Si7_Å": 2.84, "bonded": "Zr to 2 Si and 2 Zr; Cl to 1 Zr (×3); Si to 1 Si"}, "top": {"eV_against_the_top_on_the_structures_mesh": 0.0, "parting_Zr1–Cl2_Å": 2.93, "forming_Cl2–Si7_Å": 2.17, "bonded": "Zr to 2 Si and 2 Zr; Cl to 1 Zr; Si to 1 Si; Cl to 1 Si and 1 Zr"}, "after": {"eV_against_the_top_on_the_structures_mesh": -0.43, "parting_Zr1–Cl2_Å": 4.36, "forming_Cl2–Si7_Å": 2.07, "bonded": "Zr to 2 Si and 2 Zr; Cl to 1 Zr; Si to 1 Si; Cl to 1 Si and 1 Zr"}}, "at_the_top": {"bonds_to_the_slab_Å": {"Zr1–Si(s)": [2.79, 2.83], "Zr1–Zr(s)": [3.61, 3.74], "Cl4–Zr(s)": [2.79], "Si7–Si(s)": [2.4], "Cl9–Si(s)": [2.44], "Cl9–Zr(s)": [2.62]}, "own_bonds_Å": {"Zr1–Cl2": 2.93, "Zr1–Cl3": 2.37, "Zr1–Cl4": 2.47, "Zr1–Cl5": 2.37, "Cl2–Si7": 2.17, "Cl6–Si7": 2.06, "Si7–Cl8": 2.09}, "bader_charge_e": -0.7, "bader_charges_e": {"Zr1": 2.0, "Cl2": -0.74, "Cl3": -0.56, "Cl4": -0.62, "Cl5": -0.56, "Cl6": -0.71, "Si7": 1.83, "Cl8": -0.73, "Cl9": -0.62}, "work_function_eV": {"clean": 4.95, "with_it": 5.49}, "d_band_centre_of_the_bonded_atoms_when_clean_eV": 1.29, "largest_move_of_a_slab_atom_Å": 0.15, "wavenumbers_cm-1": "33i 32 41 50 60 67 72 76 82 96 102 111 125 137 151 167 179 188 195 250 263 270 345 354 394 479 538", "structure_Å": "Zr1 0.00 0.00 2.04; Cl2 1.44 -2.54 2.33; Cl3 0.94 1.72 3.39; Cl4 -1.96 1.40 1.48; Cl5 -1.34 -1.29 3.52; Cl6 4.45 -3.55 3.02; Si7 3.50 -2.19 1.80; Cl8 3.56 -0.28 2.64; Cl9 6.09 -1.29 1.14; Zr(s) -1.30 0.94 -1.19; Zr(s) 1.65 -1.05 -1.14; Si(s) -0.88 -1.63 -0.05; Si(s) 1.23 1.53 0.01; Si(s) 3.86 -2.63 -0.53; Zr(s) 6.61 -2.17 -1.27; Si(s) 5.93 0.48 -0.53"}}, "notes": ["SiCl4* is taken as it lands from the gas, with no full bond from its Si to the slab. A form with one may be much lower, and may be the one in which it lands on another face.", "Past the top further bonds part, to give Zr(SiCl3)Cl3* + Cl*, so the path doesn't end at the equation's products, and any backward rate follows only from detailed balance."], "run_times": ["a search for a fragment's poses with the learned potential PET-MAD (59 atoms): 1,028 s on 16 vCPUs (Intel Xeon).", "a search for a step's saddles with the learned potential PET-MAD (63 atoms): 1,145 s on 16 vCPUs (AMD EPYC).", "rev-vdW-DF2 search for a saddle and its ends in our DFT code, with the learned potential PET-MAD choosing the steps, 2 runs (63 atoms): 389 to 793 s each on 16 vCPUs (AMD EPYC, Intel Xeon).", "rev-vdW-DF2 relaxation of a slab in our DFT code (54 atoms): 18 s on 16 vCPUs (AMD EPYC).", "rev-vdW-DF2 single point on a slab in our DFT code, with a search for lower electronic states, 3 runs (54 to 63 atoms): 10 to 330 s each on 16 vCPUs (AMD EPYC, Intel Xeon).", "r²SCAN+rVV10 single point on a slab in our DFT code, with a search for lower electronic states, 2 runs (54 to 63 atoms): 64 to 227 s each on 16 vCPUs (AMD EPYC, Intel Xeon).", "optB88-vdW single point on a slab in our DFT code, with a search for lower electronic states, 2 runs (54 to 63 atoms): 75 to 95 s each on 16 vCPUs (Intel Xeon).", "RPBE single point on a slab in our DFT code, with a search for lower electronic states, 2 runs (54 to 63 atoms): 26 to 42 s each on 16 vCPUs (AMD EPYC, Intel Xeon).", "searches for saddles and their ends with a learned potential, and not DFT (63 atoms): 27 s on one shared H100.", "rev-vdW-DF2 force constants of an adsorbate by finite differences in our DFT code, 2 runs (63 atoms): 227 to 609 s each on 16 vCPUs (AMD EPYC, Intel Xeon)."]}